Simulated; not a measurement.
{"material": "amorphous SiO₂/largely crystalline HfO₂ with an oxide layer of 50% C and 50% Y", "family": "dipole layers between amorphous silica and largely crystalline hafnia", "design": {"dopant": "Y", "codopant": "C", "share": 50}, "added_cations_1e14_per_cm2": {"C": 3.63, "Y": 3.63}, "method": "Learned potentials made this structure. NEP89 quenched the two films, and PET-MAD relaxed them, and then, with every mass set to 25 u, melted the middle of the stack at 5000 K, held it at 3200 K for 4.5 ps, cooled it to 1400 K in 9 ps and then to 100 K, and relaxed it. r²SCAN at 500 eV (PAW, Γ point, dipole correction) then relaxed it for up to 12 steps, towards 0.12 eV/Å. Atoms tagged 0 stayed where the potentials put them, and those tagged 2 moved as one body. The undoped stacks' and crystalline oxides' values were calculated beforehand in the DFT code, with the same PAW files. A threshold shift is the vacuum step of a blank, which is the same stack with a layer of HfO₂, less this stack's. In trials with C alone, no chain of bonds joined the silica to the hafnia in 12 of 16 cells. The shift of such a cell is that of two separate faces with the oxide between them, and not of a bonded gate stack. About half of the carbon was free CO₂.", "check_against_measurements": "This method missed its check: for six elements, differences between mean shifts were 0.32 V off, where 0.25 was allowed and predicting no change gives 0.44. That supports a large change's direction, and not its size. The other quantities are unchecked. No measured shift was compared for C. Measured with Y alone, in other stacks: −0.14 V for 0.1 nm of its oxide, and −0.22 V for 0.7 nm (Zheng et al., IEEE Transactions on Electron Devices, 2022).", "limits": "There is no silicon channel, gate metal or fixed charge, and the layer was put at the interface by hand. The potentials have no explicit long-range electrostatics. PET-MAD's energies favour large dipoles more than r²SCAN's do, so it probably exaggerates differences between layers. The slab's free faces can set its gap. The melt's height is fixed by an assumed volume for each oxide, which the added thickness mostly repeats.", "note": "This is one small glass. Its step scatters from glass to glass by 0.6 to 1.2 V, depending on the layer, so only the mean of many is a prediction. A state's shares are as the DFT code divides it among the atoms, and another division would give other shares.", "zero_of_the_shifts": "The blank only adds HfO₂ to HfO₂, which should shift nothing, yet its vacuum step lies 0.26 ± 0.05 V from that of the stack with no layer, for an unknown cause. So the zero of these shifts is unsure by about that much, and those from the blank were mostly more negative than the measured ones.", "threshold_shift_of_all_cells_V": {"mean": -0.481, "standard_error": 0.088, "cells": 124, "mean_from_the_stack_with_no_layer": -0.215}, "r2SCAN": {"vacuum_step_hafnia_less_silica_eV": -0.897, "slab_gap_eV": 4.013, "highest_filled_state_shares": {"O": 0.95, "Si": 0.0, "Hf": 0.02, "Y": 0.02, "C": 0.01}, "lowest_empty_state_shares": {"O": 0.4, "Si": 0.0, "Hf": 0.6, "Y": 0.0, "C": 0.0}, "threshold_shift_V": -0.961, "largest_force_left_eV_per_angstrom": 0.755, "dopants": {"C": {"effective_coordination_number": 2.72, "oxygen_bond_angstrom": 1.25, "share_of_its_oxygens_on_Si": 0.0, "share_of_its_oxygens_on_Hf": 0.36}, "Y": {"effective_coordination_number": 5.91, "oxygen_bond_angstrom": 2.321, "share_of_its_oxygens_on_Si": 0.2, "share_of_its_oxygens_on_Hf": 0.5}}, "Si_O_Si_bridges": 47, "oxygens_on_one_Si": 2, "O_O_bonds": 0}, "structure_from_the_learned_potentials": {"cell_angstrom": [10.5, 10.5, 30.0], "elements": "O O Si O Si O O O O O Si Si O O O O O O O Si O O Si O O O O O Si O O O O Si O Si O Si O O Si O O O Si O O O Si O Si Si Si Si Si O O O O O O O O O Si Si Si Si O Si O Si Hf O O O Hf Hf O O O O O O Hf Hf O O O O O O O O O O O O O O O Hf Hf O O Hf Hf O O Hf Hf O O O Hf O O Hf Hf Hf O Hf O O O O O Hf O O Hf Hf O Hf O O O O Hf Hf O O Hf Hf O Y O Y O C O O C O O O O O C O O Y O Y C O", "tags": "0001001101111000001110110011010100000101011001001011111111001111100000001122122121212221211112212222221121111222212211221121211222112111121211121111111111111111111111", "positions_angstrom": [[3.497, 2.172, 6.355], [4.709, 10.22, 8.682], [0.591, 2.062, 8.717], [7.494, 2.59, 9.392], [2.102, 1.363, 6.365], [1.678, 7.81, 5.257], [0.638, 2.141, 10.33], [3.304, 3.748, 11.582], [9.574, 1.588, 8.373], [8.615, 0.437, 10.549], [6.983, 4.041, 9.825], [9.509, 5.212, 11.443], [5.765, 3.921, 10.853], [1.025, 2.388, 5.7], [9.637, 4.157, 6.448], [4.038, 8.484, 5.909], [7.383, 0.137, 8.324], [5.687, 0.768, 6.515], [4.754, 8.356, 10.826], [4.59, 4.737, 11.63], [10.344, 5.994, 10.284], [10.448, 8.305, 8.99], [4.622, 1.021, 9.657], [8.173, 4.713, 10.69], [1.365, 6.654, 7.638], [8.922, 6.267, 8.068], [8.3, 7.674, 10.323], [2.342, 7.793, 9.904], [2.509, 8.99, 6.015], [8.737, 9.239, 12.48], [2.26, 10.498, 5.49], [3.308, 1.268, 10.57], [4.19, 7.248, 8.286], [8.236, 1.189, 9.192], [9.948, 6.637, 5.722], [6.011, 10.142, 7.656], [7.526, 5.428, 6.028], [3.904, 7.329, 9.898], [5.747, 3.474, 6.43], [5.388, 9.838, 12.844], [4.978, 2.168, 6.969], [9.079, 6.443, 12.489], [10.297, 3.931, 12.094], [4.911, 2.234, 8.612], [9.001, 5.64, 6.577], [6.69, 7.577, 12.492], [5.216, 6.1, 6.39], [1.629, 1.094, 7.914], [0.369, 2.387, 11.911], [0.963, 3.523, 8.077], [5.194, 8.307, 12.404], [9.477, 7.054, 9.37], [5.762, 0.8, 12.351], [3.242, 2.192, 11.937], [8.212, 7.76, 11.956], [4.146, 5.92, 10.613], [4.993, 5.057, 13.136], [1.787, 2.041, 12.64], [6.573, 4.87, 8.483], [2.074, 9.091, 7.568], [7.303, 1.056, 12.82], [5.824, 0.883, 10.732], [6.378, 4.5, 15.858], [4.549, 1.778, 12.854], [8.627, 0.351, 12.148], [6.244, 4.941, 6.876], [4.938, 7.596, 6.918], [1.471, 7.997, 8.563], [6.199, 8.6, 7.19], [1.042, 6.544, 6.039], [1.518, 5.007, 5.755], [0.704, 3.779, 6.474], [9.721, 8.954, 20.624], [6.333, 10.442, 19.259], [6.338, 6.484, 22.928], [9.838, 3.961, 22.738], [6.382, 3.745, 20.578], [8.088, 5.369, 23.22], [8.084, 9.248, 24.674], [8.104, 10.37, 21.09], [6.338, 3.96, 22.736], [8.066, 5.187, 21.015], [2.838, 6.484, 22.929], [1.126, 8.297, 17.154], [4.587, 5.37, 23.22], [1.086, 0.121, 23.206], [8.091, 6.809, 24.74], [10.204, 2.382, 19.464], [9.837, 1.241, 22.92], [7.965, 3.68, 17.14], [9.847, 5.447, 19.118], [1.103, 0.46, 17.24], [3.474, 4.767, 18.713], [4.585, 9.249, 24.678], [4.588, 6.808, 24.743], [6.295, 2.376, 18.933], [6.335, 9.212, 22.724], [4.586, 3.995, 24.689], [9.838, 6.486, 22.918], [4.585, 1.553, 24.734], [9.838, 9.215, 22.722], [6.338, 7.959, 24.31], [4.719, 6.48, 19.442], [9.755, 10.321, 19.145], [2.838, 9.21, 22.724], [7.987, 6.413, 19.16], [9.776, 4.015, 20.546], [1.167, 4.712, 21.025], [4.514, 10.338, 21.085], [1.086, 5.369, 23.219], [9.838, 7.957, 24.305], [1.088, 3.995, 24.691], [1.087, 1.553, 24.736], [4.523, 5.19, 21.061], [2.838, 7.958, 24.311], [2.836, 1.236, 22.918], [4.255, 7.636, 13.485], [4.584, 1.14, 19.418], [9.837, 2.702, 24.318], [6.337, 2.702, 24.316], [2.582, 2.213, 19.566], [1.065, 0.943, 19.169], [8.086, 3.995, 24.692], [7.48, 8.863, 16.182], [2.836, 3.96, 22.735], [8.067, 7.815, 20.765], [5.234, 8.571, 16.133], [4.586, 0.12, 23.204], [1.082, 6.808, 24.74], [6.337, 1.236, 22.922], [8.079, 1.164, 19.385], [2.976, 3.837, 20.636], [8.087, 1.553, 24.738], [2.8, 8.851, 20.631], [1.116, 10.351, 21.019], [4.669, 2.649, 20.862], [0.922, 7.823, 20.444], [1.086, 9.248, 24.676], [0.844, 6.951, 18.548], [8.087, 0.123, 23.205], [2.934, 10.12, 19.074], [4.592, 7.835, 20.933], [6.326, 9.004, 20.623], [2.837, 2.702, 24.314], [7.674, 5.904, 17.051], [2.994, 9.831, 16.958], [1.717, 5.332, 17.466], [5.112, 6.256, 14.873], [8.085, 2.692, 20.754], [2.974, 5.244, 17.568], [9.868, 1.297, 12.597], [3.806, 5.657, 16.718], [0.764, 7.711, 14.516], [6.261, 7.683, 18.999], [4.354, 1.092, 17.412], [0.246, 8.751, 14.602], [2.928, 7.378, 19.03], [9.425, 7.89, 18.566], [6.301, 9.332, 15.98], [6.299, 5.149, 19.159], [6.134, 0.047, 15.603], [6.414, 1.957, 16.685], [1.279, 6.681, 14.416], [9.564, 9.589, 17.032], [7.365, 4.7, 16.7], [8.214, 0.923, 17.398]]}, "structure_after_r2SCAN": {"cell_angstrom": [10.5, 10.5, 30.0], "elements": "O O Si O Si O O O O O Si Si O O O O O O O Si O O Si O O O O O Si O O O O Si O Si O Si O O Si O O O Si O O O Si O Si Si Si Si Si O O O O O O O O O Si Si Si Si O Si O Si Hf O O O Hf Hf O O O O O O Hf Hf O O O O O O O O O O O O O O O Hf Hf O O Hf Hf O O Hf Hf O O O Hf O O Hf Hf Hf O Hf O O O O O Hf O O Hf Hf O Hf O O O O Hf Hf O O Hf Hf O Y O Y O C O O C O O O O O C O O Y O Y C O", "tags": "0001001101111000001110110011010100000101011001001011111111001111100000001122122121212221211112212222221121111222212211221121211222112111121211121111111111111111111111", "positions_angstrom": [[3.497, 2.172, 6.355], [4.709, 10.22, 8.682], [0.591, 2.062, 8.717], [7.509, 2.586, 9.36], [2.102, 1.363, 6.365], [1.678, 7.81, 5.257], [0.626, 2.131, 10.333], [3.308, 3.778, 11.732], [9.574, 1.588, 8.373], [8.599, 0.449, 10.55], [6.945, 4.003, 9.8], [9.445, 5.172, 11.434], [5.641, 3.75, 10.678], [1.025, 2.388, 5.7], [9.637, 4.157, 6.448], [4.038, 8.484, 5.909], [7.383, 0.137, 8.324], [5.687, 0.768, 6.515], [4.738, 8.156, 10.953], [4.601, 4.708, 11.472], [10.283, 5.97, 10.288], [10.448, 8.305, 8.99], [4.615, 1.029, 9.654], [8.067, 4.7, 10.74], [1.365, 6.654, 7.638], [8.922, 6.267, 8.068], [8.289, 7.669, 10.31], [2.345, 7.823, 9.908], [2.509, 8.99, 6.015], [8.889, 9.234, 12.386], [2.26, 10.498, 5.49], [3.318, 1.324, 10.578], [4.19, 7.248, 8.286], [8.236, 1.189, 9.192], [9.948, 6.637, 5.722], [6.011, 10.142, 7.656], [7.526, 5.428, 6.028], [3.88, 7.271, 9.887], [5.747, 3.474, 6.43], [5.225, 9.838, 12.87], [4.978, 2.168, 6.969], [9.012, 6.4, 12.492], [10.247, 3.907, 12.073], [4.911, 2.234, 8.612], [9.001, 5.64, 6.577], [6.778, 7.68, 12.557], [5.216, 6.1, 6.39], [1.629, 1.094, 7.914], [0.357, 2.379, 11.916], [0.963, 3.523, 8.077], [5.201, 8.241, 12.519], [9.468, 7.057, 9.359], [5.716, 0.766, 12.337], [3.234, 2.209, 11.974], [8.276, 7.789, 11.932], [4.018, 5.766, 10.392], [5.353, 5.259, 12.727], [1.769, 2.026, 12.64], [6.573, 4.87, 8.483], [2.074, 9.091, 7.568], [7.274, 1.012, 12.801], [5.811, 0.806, 10.727], [7.42, 3.724, 14.615], [4.554, 1.777, 12.856], [8.642, 0.331, 12.135], [6.244, 4.941, 6.876], [4.938, 7.596, 6.918], [1.471, 7.997, 8.563], [6.199, 8.6, 7.19], [1.042, 6.544, 6.039], [1.518, 5.007, 5.755], [0.704, 3.779, 6.474], [10.897, 8.162, 19.374], [7.553, 9.649, 17.989], [7.54, 5.659, 21.681], [11.04, 3.136, 21.491], [7.584, 2.946, 19.335], [9.29, 4.544, 21.973], [9.285, 8.423, 23.427], [9.29, 9.567, 19.849], [7.54, 3.135, 21.489], [9.274, 4.394, 19.765], [4.039, 5.658, 21.682], [2.249, 7.528, 15.953], [5.789, 4.545, 21.973], [2.288, -0.704, 21.959], [9.292, 5.984, 23.493], [11.475, 1.604, 18.247], [11.038, 0.416, 21.673], [9.149, 3.113, 15.862], [11.025, 4.648, 17.824], [2.29, -0.296, 15.972], [4.607, 3.893, 17.555], [5.787, 8.424, 23.43], [5.789, 5.983, 23.496], [7.52, 1.604, 17.692], [7.536, 8.387, 21.477], [5.787, 3.17, 23.442], [11.039, 5.662, 21.671], [5.787, 0.728, 23.487], [11.04, 8.39, 21.475], [7.54, 7.134, 23.063], [5.895, 5.666, 18.224], [10.97, 9.554, 17.922], [4.039, 8.385, 21.476], [9.173, 5.648, 17.964], [10.998, 3.226, 19.282], [2.375, 3.916, 19.781], [5.716, 9.533, 19.82], [2.288, 4.544, 21.972], [11.04, 7.132, 23.058], [2.29, 3.17, 23.444], [2.288, 0.728, 23.49], [5.727, 4.359, 19.832], [4.039, 7.133, 23.064], [4.038, 0.411, 21.671], [4.441, 7.625, 13.754], [5.778, 0.335, 18.13], [11.039, 1.878, 23.071], [7.539, 1.877, 23.069], [3.808, 1.367, 18.358], [2.298, 0.129, 17.904], [9.288, 3.17, 23.445], [8.737, 7.997, 15.198], [4.037, 3.134, 21.488], [9.244, 7.004, 19.554], [6.516, 7.99, 15.374], [5.787, -0.705, 21.957], [2.284, 5.983, 23.493], [7.538, 0.411, 21.675], [9.291, 0.381, 18.152], [4.18, 2.98, 19.427], [9.288, 0.728, 23.491], [3.986, 8.061, 19.366], [2.34, 9.55, 19.771], [5.894, 1.825, 19.605], [2.076, 7.04, 19.214], [2.288, 8.423, 23.429], [2.015, 6.173, 17.32], [9.289, -0.702, 21.958], [4.157, 9.29, 17.764], [5.784, 7.038, 19.7], [7.498, 8.216, 19.374], [4.039, 1.877, 23.067], [8.568, 5.285, 15.709], [4.197, 9.084, 15.534], [3.038, 4.638, 16.153], [6.572, 5.942, 14.337], [9.309, 1.913, 19.497], [4.24, 4.532, 16.472], [9.835, 1.309, 12.617], [5.217, 5.118, 15.903], [1.51, 7.131, 13.269], [7.446, 6.873, 17.794], [5.566, 0.395, 16.135], [1.074, 8.21, 13.43], [4.055, 6.52, 17.908], [10.594, 7.116, 17.376], [7.628, 8.617, 15.107], [7.498, 4.35, 17.918], [7.561, -0.707, 14.646], [7.637, 1.314, 15.487], [1.884, 6.062, 13.063], [10.85, 8.879, 15.818], [8.42, 4.026, 15.413], [9.493, 0.267, 16.182]]}, "run_times": ["melt and quench of 2 cells with the learned potential PET-MAD, 64 runs (166 atoms): 2,106 to 6,745 s each on 4 vCPUs (AMD EPYC, Intel Xeon).", "r²SCAN relaxation, 125 runs (166 atoms): 161 to 999 s each on 16 vCPUs (AMD EPYC, Intel Xeon).", "HSE06 single point, 4 runs (166 atoms): 435 to 1,223 s each on 16 vCPUs (AMD EPYC, Intel Xeon)."]}